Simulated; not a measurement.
{"formula": "Sr5Bi2Te2S6", "space_group": "P-3m1", "property": "lattice thermal conductivity", "of": {"temperature_K": 600}, "method": {"name": "the phonons' Boltzmann equation with three-phonon, four-phonon and isotope scattering, and wave-like tunnelling between branches, on forces from r²SCAN+rVV10", "program": "The DFT code, phono3py 4.13 and FourPhonon 1.3, with our own scripts for the force constants", "known_error": "In our test of r²SCAN+rVV10 near 300 K on 14 crystals of layers or chains, and none of molecules, it was typically a factor of 1.4 from the measured value, and mostly too high."}, "notes": ["The crystal is taken as perfectly ordered, and any mixing of its elements on one kind of site, as in a solid solution, would usually lower the conductivity, and greatly if their masses differ widely.", "The conductivity is a mean over directions, for the perfect lattice as it is at 0 K, whether or not that survives to this temperature.", "The force constants were fitted to the forces in 84 randomly displaced supercells, with Born charges found by perturbation theory with r²SCAN.", "The strongest bonds set the cubic forces' share, which says little of a loosely held atom.", "The carriers' medians are weighted by the heat that each mode carries, and that of the free path needn't be the product of the other two. These medians follow whichever modes still carry the heat, so more scattering can raise them.", "Branches are counted from the lowest at each wavevector.", "The phonons' mesh has 507 wavevectors, and a listed mode's share of the heat is that of all its equivalent wavevectors together. The modes nearest Γ also stand for the longer waves that the mesh misses, so their shares, and those of the lowest frequencies, depend on the mesh.", "Tunnelling between branches is in the conductivity, and is left out of the shares of the heat and of the medians.", "An element's sites are numbered in the order in which the structure lists them.", "Wavevectors q are in the reciprocal axes of the conventional cell.", "The vibrations are calculated without spin–orbit coupling, which can shift them with such heavy atoms.", "The remaining notes are on the crystal's structure and ground state.", "The ground state's two gaps alone don't show whether spin–orbit coupling has inverted the bands.", "Without spin–orbit coupling, the gap in r²SCAN+rVV10 of a compound of Pb, Bi or Po can be far wider than the real one, as it is in PbTe and Bi₂Te₃.", "With spin–orbit coupling a gap in r²SCAN+rVV10 is usually too narrow, unless the bands are inverted, so it needn't be nearer the real one than the gap without."], "caution": "Some of these results are doubtful; see the notes after them.", "values": {"conductivity_W_per_m_K": 1.3, "conductivity_by_axis_W_per_m_K": {"a": 1.7, "b": 1.7, "c": null}, "isotopically_pure_conductivity_W_per_m_K": 1.3, "conductivity_in_100_nm_grains_W_per_m_K": 1.1, "frequency_below_which_heat_is_carried_in_100_nm_grains_cm-1": {"50%": 54, "90%": 141}, "percent_of_heat_by_the_lowest_three_branches_in_100_nm_grains": 25, "lattice_thermal_diffusivity_mm2_per_s": 0.92, "isochoric_heat_capacity_MJ_per_m3_K": 1.42, "heat_carriers": {"median_free_path_nm": 9.3, "median_speed_km_per_s": 1.7, "median_lifetime_ps": 6.7, "percent_of_heat_capacity_that_carries_half_the_heat": 2.2}, "frequency_below_which_heat_is_carried_cm-1": {"50%": 43, "90%": 123}, "percent_of_heat_by_frequency_cm-1": {"0 to 20": 19, "20 to 40": 29, "40 to 60": 16, "60 to 80": 13, "80 to 100": 8, "100 to 120": 5, "120 to 140": 2, "140 to 160": 4, "over 160": 5}, "percent_of_heat_by_branch": {"1": 10, "2": 13, "3": 8, "4": 7, "5": 13, "6": 9, "7 to 45": 39}, "modes_that_carry_the_most_heat": [{"branch": 2, "at": "q = (1/13, 0, 1/3)", "equivalent_wavevectors": 6, "frequency_cm-1": 16, "speed_km_per_s": 2.0, "lifetime_ps": 71, "percent_of_heat": 5.1}, {"branch": 5, "at": "q = (1/13, 0, 0)", "equivalent_wavevectors": 6, "frequency_cm-1": 27, "speed_km_per_s": 2.9, "lifetime_ps": 20, "percent_of_heat": 3.8}, {"branch": 2, "at": "q = (1/13, 0, 0)", "equivalent_wavevectors": 6, "frequency_cm-1": 17, "speed_km_per_s": 2.5, "lifetime_ps": 20, "percent_of_heat": 2.8}, {"branch": 1, "at": "q = (1/13, 0, 1/3)", "equivalent_wavevectors": 6, "frequency_cm-1": 16, "speed_km_per_s": 1.9, "lifetime_ps": 45, "percent_of_heat": 2.7}, {"branch": 5, "at": "q = (0, 1/13, 1/3)", "equivalent_wavevectors": 6, "frequency_cm-1": 28, "speed_km_per_s": 2.4, "lifetime_ps": 25, "percent_of_heat": 2.5}, {"branch": 3, "at": "q = (0, 0, 1/3)", "equivalent_wavevectors": 2, "frequency_cm-1": 13, "speed_km_per_s": 2.9, "lifetime_ps": 68, "percent_of_heat": 2.2}, {"branch": 1, "at": "q = (1/13, 0, 0)", "equivalent_wavevectors": 6, "frequency_cm-1": 16, "speed_km_per_s": 2.1, "lifetime_ps": 18, "percent_of_heat": 1.9}, {"branch": 2, "at": "q = (0, 1/13, 1/3)", "equivalent_wavevectors": 6, "frequency_cm-1": 19, "speed_km_per_s": 2.4, "lifetime_ps": 15, "percent_of_heat": 1.6}], "heat_capacity_weighted_anharmonic_linewidth_percent_of_frequency": 3.7, "that_linewidth_without_four_phonon_scattering_percent": 2.3, "cubic_forces_at_classical_thermal_displacements_percent_of_harmonic": 28, "four_phonon_percent_of_heat_carrying_phonons_scattering": 15, "tunnelling_percent_of_conductivity": 16}, "structure": {"cell": {"a": 4.259, "c": 27.577}, "sites": [["Sr", "1a", 0, 0, 0], ["Sr", "2d", "1/3", "2/3", 0.1258], ["Sr", "2d", "1/3", "2/3", 0.7483], ["Bi", "2c", 0, 0, 0.3782], ["Te", "2d", "1/3", "2/3", 0.5577], ["S", "2c", 0, 0, 0.1887], ["S", "2d", "1/3", "2/3", 0.3132], ["S", "2d", "1/3", "2/3", 0.9371]], "relaxed_in": "r²SCAN+rVV10", "starting_structure": "a calculated one, made by putting other elements into a structure from the Materials Project or the Crystallography Open Database and relaxing it with the learned potential PET-OMat"}, "ground_state": {"method": "r²SCAN+rVV10", "program": "dft", "energy_above_hull_meV_per_atom": 9, "magnetic_order": "none"}, "notes_on_the_results": {"notes": ["The lowest value by direction isn't settled, since much of it is tunnelling between modes, which this method overestimates across weakly bound layers or chains. So only the highest counts as a value.", "The conductivity would be 16% higher without four-phonon scattering, and 1% lower in the relaxation-time approximation.", "Our own correction for the longest sound waves, which phono3py's mesh samples poorly, gives 8% of the conductivity.", "The grains' walls are taken to scatter every phonon. The conductivity in grains includes 0.21 W/(m K) of tunnelling, which was calculated again with the walls' scattering added to the modes' widths.", "Tunnelling isn't calculated again for the mean values without four-phonon scattering and with one isotope of each element, but is held at 0.21 W/(m K).", "By the fitted force constants, the lowest optical mode at Γ is 19 cm⁻¹, moving the atoms mostly perpendicular to c, with 59% of its kinetic energy on Bi and 27% on Te; and the lowest mode of the waves that double the cell, at A, is 11 cm⁻¹, moving the atoms mostly perpendicular to c, with 36% of its kinetic energy on Sr (15% on Sr2 and 13% on Sr3), 32% on Bi, 17% on Te and 15% on S. Under 40 cm⁻¹ the fit can be off by tens of cm⁻¹, and can hide a weak instability. A mode can be low because its atoms are heavy, so these shares needn't show which atom is held most loosely.", "A separate calculation of its harmonic spectrum, by frozen waves, found no imaginary mode at its own wavevectors."]}, "run_times": {"this_property": ["Drawing of randomly displaced supercells: 1 s on 4 vCPUs (Intel Xeon).", "r²SCAN+rVV10 single point, 88 runs: from 12 s (60 atoms, 4 k-points) to 46 s (75 atoms, 12 k-points) on 16 vCPUs (AMD EPYC), summing to 30 min.", "r²SCAN DFPT permittivity and Born charges with their ground state (15 atoms, 144 k-points, further k-points of its own for the field's response): 58 s on 16 vCPUs (AMD EPYC).", "phono3py and FourPhonon, phonon Boltzmann transport with three-phonon scattering and randomly sampled four-phonon processes, after a fit of force constants to given forces (15 atoms, 507 three-phonon q-points): 6.7 min on 16 vCPUs (AMD EPYC).", "Together these used 10 vCPU-hours."]}}